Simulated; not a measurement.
{"formula": "Ca2PdGe3", "space_group": "P6/mmm", "property": "Seebeck coefficient against doping and temperature", "of": {"carriers": "holes"}, "method": {"name": "Boltzmann equation at a constant relaxation time, on r²SCAN's bands with spin–orbit coupling", "program": "The DFT code and BoltzTraP2 26.3.1", "known_error": "In our tests on six undoped semimetals at 300 K, it had the wrong sign in four, and missed the measured coefficients by 9 to 177 μV/K. In later tests with the DFT code on ScAs and WSi₂, whose bands overlap by over 1 eV, it had the right signs, and missed their small coefficients by up to 7 μV/K. Our only test on a doped crystal whose bands overlap by over 0.1 eV in r²SCAN was Cu₃SbSe₄, which is really a semiconductor, and there it missed measured coefficients by up to 340 μV/K."}, "notes": ["Each mass is that of one parabolic band with as many holes and the same conductivity or Seebeck coefficient. Those are of the holes alone, and count the undoped crystal's own among them.", "The values without an axis are for grains of all orientations side by side.", "While one sign of carrier conducts, the coefficient depends on how the relaxation time changes with energy, and not on its length. The second set of values has scattering in proportion to the density of states, which in doped crystals missed measurements by more, nearly always falling short, and sometimes had the wrong sign. Among undoped semimetals it had the measured sign in CoSi, NbP, NbAs, TaAs and ScAs, but on r²SCAN's bands not in Fe₂VAl.", "Doping only moves the Fermi level in the static crystal's bands, which is crude at 10²¹ per cm³. Phonon drag and polarons are left out, and whether the crystal can be so doped or so heated isn't calculated."], "caution": "Some of these results are doubtful; see the notes after them.", "structure": {"cell": {"a": 8.489, "c": 4.2}, "sites": [["Ca", "1a", 0, 0, 0], ["Ca", "3f", 0.5, 0, 0], ["Pd", "2d", "1/3", "2/3", 0.5], ["Ge", "6m", 0.1665, 0.333, 0.5]], "relaxed_in": "r²SCAN", "starting_structure": "a calculated one from the Open Quantum Materials Database"}, "values": {"seebeck_coefficient_microvolt_per_K": null}, "ground_state": {"method": "r²SCAN", "program": "dft", "energy_above_hull_meV_per_atom": 0, "magnetic_order": "none"}, "notes_on_the_results": {"notes": ["The interpolation misses further points by about 12 meV and puts a band edge 62 meV beyond every calculated level, which is more than our check allows. So the figures are only a guide, and aren't counted as this crystal's values.", "The undoped crystal's own electrons and holes change the coefficient by 10 μV/K or more up to 10²¹ per cm³ at 300 K, up to 10²¹ at 600 K and up to 10²¹ at 900 K, and the second set's often at heavier doping and lower temperature too. Those values hang on the overlap, and on giving electrons and holes the same relaxation time.", "The bands have an overlap of 2.07 eV, against an overlap of 2.18 eV without spin–orbit coupling. A narrow gap or an overlap can change much with the method, and these results with it.", "Within 0.3 eV of their top, the valence bands have maxima at K (2 valleys) and at a point near k = (0.15, 0.12, 0) (6 valleys, 0.12 eV lower). Here k is in the reciprocal axes of the conventional cell. Valleys with a barrier of under 15 meV between them count as one.", "BoltzTraP2 interpolated the bands from 648 k-points that symmetry leaves distinct, and misses further points in and around the overlap by about 12 meV.", "If the real crystal has a gap, even HSE06 may leave it too narrow or closed, since the structure was relaxed without one, which can move the bonds that set it.", "The undoped values hang on the overlap, and the coefficient above all on the assumption that electrons and holes have the same relaxation time.", "The highest power factor is sought among the dopings of 10¹⁷ to 10²¹ per cm³ that give the coefficient the carriers' own sign, and leave the Fermi level within 0.5 eV of the overlap. At 600 and 900 K it is still rising at one of those limits. At 300, 600 and 900 K its coefficient is under 100 μV/K in size, so the carriers' own conduction of heat would leave a poor thermoelectric."]}, "run_times": {"this_property": ["r²SCAN+SOC single point with band energies, 6 runs (12 atoms, 250 k-points): from 29 s (bands at 25 k-points) to 1.9 min (bands at 151 k-points) on 16 vCPUs (AMD EPYC), summing to 7.6 min.", "BoltzTraP2, band interpolation and Boltzmann transport (12 atoms, 15 bands, 648 irreducible k-points): 19 s on 4 vCPUs (Intel Xeon).", "BoltzTraP2, band interpolation and search for valleys (12 atoms, 15 bands, 648 irreducible k-points): 14 s on 4 vCPUs (Intel Xeon).", "Together these used 2.1 vCPU-hours."]}}